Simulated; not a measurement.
{"formula": "Y3TaO7", "space_group": "C222_1", "property": "Seebeck coefficient against doping and temperature", "of": {"carriers": "holes"}, "method": {"name": "Boltzmann equation at a constant relaxation time, on r²SCAN's bands with spin–orbit coupling", "program": "The DFT code and BoltzTraP2 26.3.1", "known_error": "In our only tests with gaps over 1 eV in r²SCAN, on three oxides and TiCoSb, whose gaps reach 2.2 eV, it fell short of all 14 measured coefficients, typically by a third."}, "notes": ["BoltzTraP2 interpolated the bands from 164 k-points that symmetry leaves distinct, and misses further points near the edges by about 1 meV.", "Each mass is that of one parabolic band with as many holes and the same conductivity or Seebeck coefficient.", "The values without an axis are for grains of all orientations side by side.", "While one sign of carrier conducts, the coefficient depends on how the relaxation time changes with energy, and not on its length. The second set of values has scattering in proportion to the density of states, which in doped crystals missed measurements by more, nearly always falling short, and sometimes had the wrong sign.", "Doping only moves the Fermi level in the static crystal's bands, which is crude at 10²¹ per cm³. Phonon drag and polarons are left out, and whether the crystal can be so doped or so heated isn't calculated.", "The remaining notes are on the crystal's structure and ground state.", "In a wide-gap oxide of Ti, V, Nb, Ta, Mo or W, the gap in r²SCAN is typically 0 to 15% below the measured edge of absorption, by our tests."], "caution": "Some of these results are doubtful; see the notes after them.", "values": {"net_doping_per_cm3": [1e+18, 1e+19, 1e+20, 1e+21], "seebeck_coefficient_microvolt_per_K": {"300 K": [591, 394, 204, 77], "600 K": [697, 499, 305, 138], "900 K": [760, 562, 365, 181]}, "seebeck_coefficient_with_scattering_by_density_of_states_microvolt_per_K": {"300 K": [535, 338, 152, 3], "600 K": [622, 424, 228, 52], "900 K": [680, 482, 285, 98]}, "seebeck_coefficient_by_axis_microvolt_per_K": {"a": {"300 K": [591, 393, 204, 78], "600 K": [697, 499, 304, 137], "900 K": [758, 560, 363, 178]}, "b": {"300 K": [600, 403, 214, 95], "600 K": [716, 518, 324, 156], "900 K": [777, 579, 382, 195]}, "c": {"300 K": [583, 385, 195, 49], "600 K": [673, 475, 280, 110], "900 K": [737, 539, 342, 161]}}, "conductivity_over_relaxation_time_1e18_per_ohm_m_s": {"300 K": [0.014, 0.14, 1.4, 11], "600 K": [0.011, 0.11, 1.1, 9.1], "900 K": [0.0084, 0.084, 0.82, 7.1]}, "conductivity_over_relaxation_time_by_axis_1e18_per_ohm_m_s": {"a": {"300 K": [0.025, 0.25, 2.4, 20], "600 K": [0.02, 0.2, 1.9, 16], "900 K": [0.015, 0.15, 1.4, 12]}, "b": {"300 K": [0.0092, 0.092, 0.92, 8.6], "600 K": [0.0083, 0.083, 0.82, 7.4], "900 K": [0.0066, 0.066, 0.66, 5.9]}, "c": {"300 K": [0.0086, 0.086, 0.83, 5.4], "600 K": [0.0061, 0.061, 0.58, 4.1], "900 K": [0.004, 0.04, 0.39, 3.0]}}, "fermi_level_below_the_valence_band_top_eV": {"300 K": [-0.11, -0.05, 0.02, 0.14], "600 K": [-0.29, -0.17, -0.05, 0.11], "900 K": [-0.5, -0.33, -0.14, 0.05]}, "conductivity_mass_in_electron_masses": {"300 K": [2.0, 2.0, 2.0, 2.5], "600 K": [2.5, 2.5, 2.5, 3.1], "900 K": [3.4, 3.4, 3.4, 4.0]}, "seebeck_mass_in_electron_masses": {"300 K": [2.1, 2.1, 2.1, 2.7], "600 K": [2.4, 2.4, 2.5, 2.7], "900 K": [2.6, 2.6, 2.6, 2.7]}, "highest_power_factor_over_relaxation_time_1e10_W_per_m_K2_s": {"300 K": 6.8, "600 K": 18, "900 K": 23}, "doping_at_that_power_factor_per_cm3": {"300 K": 1e+21, "600 K": 8e+20, "900 K": 1e+21}, "seebeck_coefficient_at_that_power_factor_microvolt_per_K": {"300 K": 77, "600 K": 150, "900 K": 181}, "with_a_coefficient_of_at_least_100_microvolt_per_K": {"highest_power_factor_over_relaxation_time_1e10_W_per_m_K2_s": {"300 K": 6.6}, "doping_at_that_power_factor_per_cm3": {"300 K": 3e+20}, "seebeck_coefficient_at_that_power_factor_microvolt_per_K": {"300 K": 128}}, "gap_of_these_bands_eV": 4.02}, "structure": {"cell": {"a": 7.506, "b": 10.491, "c": 7.431}, "sites": [["Y", "4a", -0.0327, 0, 0], ["Y", "8c", 0.2328, 0.2675, 0.2579], ["Ta", "4a", 0.4982, 0, 0], ["O", "4b", 0, 0.1396, 0.25], ["O", "4b", 0, 0.4331, 0.25], ["O", "4b", 0, 0.8711, 0.25], ["O", "8c", 0.1803, 0.3717, 0.5423], ["O", "8c", 0.2046, 0.3772, 0.9755]], "relaxed_in": "r²SCAN", "starting_structure": "a measured one from the Crystallography Open Database"}, "ground_state": {"method": "r²SCAN", "program": "dft", "energy_above_hull_meV_per_atom": 0, "magnetic_order": "none"}, "notes_on_the_results": {"notes": ["The bands have a gap of 4.02 eV, against a gap of 4.09 eV without spin–orbit coupling.", "Within 0.3 eV of their top, the valence bands have maxima at the zone-boundary point k = (0, 1, 0) (one valley), at the zone-boundary point k = (0, 1, 0) (one valley, 0.16 eV lower), at the zone-boundary point k = (0, 1, 0.5) (one valley, with one spin, 0.17 eV lower), at a point near k = (0.33, 0, 0) (2 valleys, 0.19 eV lower) and further off at other points. Here k is in the reciprocal axes of the conventional cell. Valleys with a barrier of under 15 meV between them count as one. Where the coupling parts the spins, a valley that is named for a point may lie beside it.", "The highest power factor is sought among the dopings of 10¹⁷ to 10²¹ per cm³ that give the coefficient the carriers' own sign, and leave the Fermi level within 0.5 eV of the gap. At 300 and 900 K it is still rising at one of those limits. At 300 K its coefficient is under 100 μV/K in size, so the carriers' own conduction of heat would leave a poor thermoelectric."]}, "run_times": {"this_property": ["r²SCAN+SOC single point with band energies, 3 runs (22 atoms, 36 k-points): from 1.8 min (bands at 38 k-points) to 3.6 min (bands at 134 k-points) on 16 vCPUs (AMD EPYC), summing to 8.4 min.", "BoltzTraP2, band interpolation and Boltzmann transport (22 atoms, 38 bands, 164 irreducible k-points): 8 s on 4 vCPUs (AMD EPYC).", "BoltzTraP2, band interpolation and search for valleys (22 atoms, 38 bands, 164 irreducible k-points): 2 s on 4 vCPUs (AMD EPYC).", "Together these used 2.3 vCPU-hours."]}}